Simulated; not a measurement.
{"formula": "NaY(PO4)F", "space_group": "C2/m", "property": "point defect", "of": {"defect": "Y on Na's site"}, "method": {"name": "r²SCAN supercell at one k-point, searched from several starting structures in PBEsol, corrected for its size, and set against HSE06's band edges", "program": "VASP 6.6.1, with our DFT code for the band edges and the permittivity, and pydefect 0.10.1 for the correction"}, "notes": ["Charges from +2 to −4 were calculated, in a supercell of 64 atoms whose images lie 9.5 Å apart. There, at one mean-value k-point, away from Γ, VASP relaxed 29 defect structures with PBEsol, and then, with r²SCAN, the best at each charge that the defect held. A relaxation stops, often at its first step in the second functional, once it is predicted to gain under 4 meV more in the first or 8 meV in the second, and that gain is counted. One that runs out of steps may have up to 50 meV left. The size correction (after Kumagai and Oba) uses a static permittivity of 8.4 to 12.1 by axis.", "This Y has its usual valence at a charge of +2, so at −4 the last electrons may be trapped on the host's atoms beside it. Only the nearest neighbours are listed, so longer bonds may be left out.", "The remaining notes are on the crystal's structure and ground state.", "The gap in r²SCAN is typically 20 to 30% too narrow, by our tests."], "caution": "Some of these results are doubtful; see the notes after them.", "values": {"stable_charges": null, "transition_levels": null, "formation_energy_with_fermi_level_at_valence_band_top_eV": null, "formation_energy_with_fermi_level_in_mid_gap_eV": null}, "structure": {"cell": {"a": 8.916, "b": 6.936, "c": 6.472, "beta": 105.99}, "sites": [["Na", "4g", 0, 0.205, 0], ["Y", "4i", 0.2172, 0, 0.6175], ["P", "4i", 0.346, 0, 0.2233], ["O", "4i", 0.2411, 0, 0.992], ["O", "4i", 0.4821, 0, 0.7744], ["O", "8j", 0.1938, 0.3243, 0.6544], ["F", "4i", 0.0192, 0, 0.3096]], "relaxed_in": "r²SCAN", "starting_structure": "a calculated one from the Materials Project"}, "ground_state": {"method": "r²SCAN", "program": "our DFT code", "energy_above_hull_meV_per_atom": 2, "magnetic_order": "none"}, "notes_on_the_results": {"notes": ["The band edges are HSE06's, by our DFT code, 7.5 eV apart. Aligned by the mean electrostatic potential, HSE06's valence-band top lies 0.84 eV below r²SCAN's, and its conduction-band bottom 0.23 eV above r²SCAN's, whose gap is 6.44 eV with the supercell's settings. Unless it is said below, a deep level stays put while those edges move, so its depth changes by that edge's shift.", "The defect's levels aren't settled, since at a charge of −3 the whole cell rearranged. Started from the same rearrangement, the perfect supercell gains nothing that matters in PBEsol, so the rearrangement is the defect's own, and reaches too far for this cell.", "The study goes on without counting those runs of the defect, so none of the numbers below is settled. That leaves no calculated state at a charge of −3, though one there may be stable. It may lie far lower, so any formation energy below may be far too high, and any charge beyond those that were calculated is a guess. As the Fermi level rises through the gap, the defect's charge goes from +2 to 0, then −1, then −4. (+2/0) lies 5.68 eV above the valence-band top and 1.83 eV below the conduction-band bottom. It takes more than one electron at once (negative U), and there the charge +1 lies 0.13 eV higher. (0/−1) lies 6.44 eV above the valence-band top and 1.08 eV below the conduction-band bottom. (−1/−4) isn't settled: at a charge of −3, a state that holds its hole may be missing. Whatever that state's energy, the charges −2 and −4 cross 7.40 eV above the valence-band top and 0.12 eV below the conduction-band bottom. The charge of −1 may not be stable at all, since the state at a charge of −3 may lie lower.", "At a charge of +2, it has 2 F at 2.29 Å and 6 O at 2.33 to 2.75 Å, where Na had 2 F at 2.42 Å, 6 O at 2.49 to 3.02 Å and 1 Na at 2.84 Å (of which 1 Na is now 3.09 Å away and 1 O is now 3.30 Å away). At a charge of 0, it has 5 O at 2.04 to 2.73 Å and 1 F at 2.33 Å, where Na had 2 F at 2.42 Å, 6 O at 2.49 to 3.02 Å and 1 Na at 2.84 Å (of which 1 Na is now 3.32 Å away, 1 O is now 3.48 Å away and 1 F is now 2.95 Å away), and lies 0.6 Å off the site, and one O atom has moved 1.0 Å away from the defect's site. At a charge of −1, with one unpaired electron and 69% of the atoms' spin on three Y, it has 7 O at 2.05 to 3.22 Å and 1 F at 2.31 Å, where Na had 2 F at 2.42 Å, 6 O at 2.49 to 3.02 Å and 1 Na at 2.84 Å (of which 1 Na is now 3.23 Å away and 1 F is now 2.71 Å away), and lies 0.4 Å off the site, and one O atom has moved 1.5 Å off its site. At a charge of −4, it has 4 O at 2.38 to 2.82 Å, 2 F at 2.56 to 2.82 Å and 2 P at 2.59 to 2.63 Å, where Na had 2 F at 2.42 Å, 6 O at 2.49 to 3.02 Å and 1 Na at 2.84 Å (of which 1 Na is now 3.43 Å away and 3 O are now 2.98 to 3.54 Å away), and lies 0.6 Å off the site, and one O atom has moved 1.1 Å away from the defect's site.", "Formation energy, not settled: 0.86 eV with the Fermi level in mid-gap (−6.66 eV at the valence-band top and 3.40 eV at the conduction-band bottom), under the conditions of growth that favour the defect most, with chemical potentials, counted from the elements at 0 K, of −3.80 eV for Y and −1.04 eV for Na, in equilibrium with solid NaF from the Materials Project, solid YPO₄ from the Materials Project, solid Na₃P₇ (structure by analogy), solid YOF from the Materials Project and solid Na₃Y(PO₄)₂ (structure by analogy). Under the conditions that favour it least, it costs 3.81 eV more. Where the energy is below zero, the defect would form until it had moved the Fermi level. These energies put the crystal 2 meV per atom above its competing phases of other formulas, which is within the functional's error, so it is taken as level with them, which narrows the chemical potentials' range or fixes them.", "At a charge of 0 the defect can capture a hole from the valence-band top, which frees 5.56 eV. Its luminescence isn't settled, since its levels aren't, so these numbers are only for information. The atoms then move, by 9.5 amu^½ Å in mass-weighted distance, and give 3.24 eV to phonons, so the emission peaks at 2.32 eV. Of that relaxation, 0.48 eV is the correction for the cell's size, mostly for the ions' polarisation beyond it. The motion and its forces are only those within the cell. By the forces that set off that motion, the phonons' mean energy is 44 meV, and so the Huang–Rhys factor is 74. That makes the band 0.89 eV wide at half its height in the cold, and 1.07 eV at 300 K. The two states' parabolas cross 0.41 eV up, which is the classical barrier to capture without light. Any error in HSE06's gap passes into these energies. This capture is at the level (+1/0), 5.56 eV above the valence-band top and 1.96 eV below the conduction-band bottom. That isn't among the levels above, since the state at a charge of +1 misses being stable by 0.13 eV where it comes nearest. In that state, with one unpaired electron and 72% of the atoms' spin on one Y, it has 6 O at 2.40 to 2.74 Å and 2 F at 2.42 Å, where Na had 2 F at 2.42 Å, 6 O at 2.49 to 3.02 Å and 1 Na at 2.84 Å (of which 1 Na is now 3.14 Å away and 2 O are now 3.27 Å away).", "At a charge of −3 at least one starting structure didn't settle, or rearranged the whole cell, and is left out.", "These further numbers aren't settled. A state at a charge of −3 isn't counted, since the whole cell rearranged. If it is counted, then by r²SCAN's own states, at +2, +1, 0, −1, −2, −3 and −4, (0/−3) lies 1.21 eV below the conduction-band bottom, and (−3/−4) lies 2.32 eV inside the conduction band. A level so far inside a band says little of the defect, since one of its two states is then far from the lowest at its charge."], "on_the_method": {"known_error": "This sort of defect wasn't checked systematically, but donors' levels deeper than 0.1 eV were 0.4 eV from measured ones on average, and anion vacancies' 0.6 eV; formation energies were 0.5 eV off for Schottky and Frenkel pairs, nearly all in halides, and a like calculation of neutral oxygen vacancies was 0.8 eV off."}}, "run_times": {"this_property": ["Our DFT code, r²SCAN single point (16 atoms, 48 k-points): 9 s on 4 vCPUs (Intel Xeon).", "Our DFT code, HSE06 single point with band energies (16 atoms, 30 k-points, bands at 2 k-points): 37 s on 16 vCPUs (Intel Xeon).", "Our DFT code, r²SCAN single point with band energies (16 atoms, 100 k-points, bands at 4 k-points): 13 s on 4 vCPUs (Intel Xeon).", "Our DFT code, r²SCAN DFPT Γ-point phonons, permittivity and Born charges with their ground state (16 atoms, 48 k-points, further k-points of its own for the field's response): 28 s on 16 vCPUs (AMD EPYC).", "pydefect, finite-size charge corrections, 32 runs: 2 to 4 s each on 4 vCPUs, summing to 81 s.", "Its runs, timed or not, include those on the perfect crystal, and any on an element, but not those behind its hull of competing phases."]}}